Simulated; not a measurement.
{"formula": "Rb2MgCrF6", "space_group": "I4/mmm", "property": "electric field gradients and quadrupole couplings", "method": {"name": "r²SCAN+U (U = 1 eV on Cr)", "program": "dft", "known_error": "In our tests on 74 crystals, none a known magnet or with a U, 83 quadrupole couplings lay typically 10% from the measured ones, but small ones can be far off, and in four salts with nearly degenerate d orbitals Fe's Mössbauer splittings were mostly 1.6 to 3 times too large."}, "notes": ["The gradients are for atoms at rest. Vzz is the tensor's principal value of largest size. A coupling is the size of eQVzz/h, for the isotope's tabulated quadrupole moment Q (Stone, IAEA, INDC(NDS)-0833, 2021). A site's number counts its element's sites in the structure's order.", "The gradients are those of the magnetic state, whose order, uneven filling of the orbitals or slight distortion can give a site a gradient or an asymmetry that the structure's symmetry forbids. Where it makes a site's atoms differ, the largest is given. An NQR line leaves out the hyperfine field of that order, which would split it.", "The remaining notes are on the crystal's structure and ground state.", "In our tests on five chlorides and bromides, the gap in r²SCAN with a U was up to 1.5 eV too narrow. We have tested no fluoride, whose gap may be several eV too narrow.", "r²SCAN+U can choose the wrong magnetic order, or give one to a crystal that really has none."], "caution": "The crystal's structure or ground state is in some doubt; see the notes after the results.", "values": {"sites": {"Rb": {"Vzz_1e21_V_per_m2": 1.45, "asymmetry": 0.0, "isotope": "87Rb", "quadrupole_coupling_size_MHz": 4.69, "highest_NQR_line_MHz": 2.34}, "Mg": {"Vzz_1e21_V_per_m2": -1.48, "asymmetry": 0.0, "Vzz_axis": "along c (towards a neighbouring F)", "isotope": "25Mg", "quadrupole_coupling_size_MHz": 7.12, "highest_NQR_line_MHz": 2.14}, "Cr": {"Vzz_1e21_V_per_m2": -5.04, "asymmetry": 0.0, "isotope": "53Cr", "quadrupole_coupling_size_MHz": 18.3, "highest_NQR_line_MHz": 9.14}, "F1": {"Vzz_1e21_V_per_m2": 4.25, "asymmetry": 0.0}, "F2": {"Vzz_1e21_V_per_m2": 7.47, "asymmetry": 0.06}}}, "structure": {"cell": {"a": 5.7, "c": 8.839}, "sites": [["Rb", "4d", 0, 0.5, 0.25], ["Mg", "2a", 0, 0, 0], ["Cr", "2b", 0, 0, 0.5], ["F", "4e", 0, 0, 0.2219], ["F", "8h", 0.2519, 0.2519, 0]], "relaxed_in": "r²SCAN+U (U = 1 eV on Cr)", "starting_structure": "a calculated one from the Alexandria database"}, "ground_state": {"method": "r²SCAN+U", "program": "dft", "energy_above_hull_meV_per_atom": null, "magnetic_order": "ferromagnetic", "kind_of_order_is_decided_in_this_method": false}, "notes_on_the_results": {"notes": ["The remaining notes are on the crystal's structure and ground state.", "The lowest calculated mixture of competing phases rests on the fitted energy of Cr, with which that metal's compounds are usually off by 0.1 eV for each of its atoms, and seldom by over 0.3. Alloys and other metal-rich compounds of Cr are left out in r²SCAN+U, and one of them might lower the mixture.", "The magnetic order is undecided, since the lowest states are too close to rank with confidence.", "The electrons with a U may settle in several states, and this is the lowest that a search found in this cell.", "The search for the ground state also went on from the structure and moments of another calculation of this crystal, which had ended lower than its usual starts, and whose times aren't counted here. That calculation began from its own structure, in space group I4/mmm, which may have been a measured one."]}, "run_times": {"this_property": ["r²SCAN+U single point with electric field gradients (10 atoms, 7×7×7 k-mesh, spin-polarised): 10 s on 16 vCPUs (Intel Xeon)."]}}